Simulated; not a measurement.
{"formula": "K2BeTe2", "space_group": "Ibam", "property": "Bader charges", "method": {"name": "r²SCAN+rVV10, with Bader's analysis of the density", "program": "our DFT code", "known_error": "In our tests on over 100 crystals, our DFT code's and VASP's mean charges of an element differed by 0.01 e in the median, and by about 0.3 e at most, in perchlorates, where our DFT code's match a calculation with all the electrons."}, "notes": ["A Bader charge is not an oxidation state: in a salt it's usually smaller, and in an alloy it also counts how the atoms share the space.", "Our own script averages the atoms' charges, and gives any maximum of the density on a bond between two like atoms of a non-metal or metalloid to those atoms.", "The values leave out spin–orbit coupling.", "The remaining notes are on the crystal's structure and ground state.", "The gap in r²SCAN+rVV10 is typically 20 to 30% too narrow, by our tests.", "With spin–orbit coupling a gap in r²SCAN+rVV10 is usually too narrow, so it needn't be nearer the real one than the gap without."], "values": {"mean_charges_e": {"K": 0.79, "Be": 1.53, "Te": -1.55}, "mean_basin_volumes_Å3": {"K": 23.1, "Be": 3.3, "Te": 56.0}}, "structure": {"cell": {"a": 7.119, "b": 13.76, "c": 6.598}, "sites": [["K", "8j", 0.1781, 0.3574, 0], ["Be", "4a", 0, 0, 0.25], ["Te", "8j", 0.1811, 0.1011, 0]], "relaxed_in": "r²SCAN+rVV10", "starting_structure": "a calculated one, made by putting other elements into a structure from the Materials Project or the Crystallography Open Database and relaxing it with the learned potential PET-OMat"}, "ground_state": {"method": "r²SCAN+rVV10", "program": "our DFT code", "energy_above_hull_meV_per_atom": 0, "magnetic_order": "none"}, "run_times": {"this_property": ["Our DFT code, r²SCAN+rVV10 single point with Bader charges (10 atoms, 128 k-points): 32 s on 4 vCPUs (Intel Xeon)."]}}